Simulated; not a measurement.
{"formula": "K2CrO4", "space_group": "Pnma", "property": "relaxed structure and ground state", "method": {"name": "RPBE", "program": "dft", "in_general": "The crystal is relaxed with density functional theory in a plane-wave PAW code, using RPBE, a GGA functional, with spin. DFT starts from a learned potential's guess (PET-MAD or PET-OMat) where that lies near the starting structure, and from the starting structure too where the guess goes far. A few collinear magnetic orders are tried wherever a moment survives, and the relaxation keeps the starting symmetry unless such an order lowers it. All this is at 0 K, for perfectly ordered crystals, without zero-point energy, spin–orbit coupling, a Hubbard U or long-range dispersion forces."}, "structure": {"cell": {"a": 8.048, "b": 6.298, "c": 10.909}, "sites": [["K", "4c", -0.0192, 0.25, 0.1996], ["K", "4c", 0.3217, 0.25, 0.9293], ["Cr", "4c", 0.281, 0.25, 0.5973], ["O", "4c", 0.1652, 0.25, 0.4699], ["O", "4c", 0.4802, 0.25, 0.5598], ["O", "8d", 0.239, 0.0338, 0.6799]], "relaxed_in": "RPBE", "starting_structure": "a measured one from the Crystallography Open Database", "before_relaxation": {"space_group": "Pnma", "cell": {"a": 7.663, "b": 5.922, "c": 10.388}, "sites": [["K", "4c", 0.0111, 0.25, 0.1998], ["K", "4c", 0.3346, 0.25, 0.9145], ["Cr", "4c", 0.271, 0.25, 0.5794], ["O", "4c", 0.1976, 0.25, 0.43], ["O", "4c", 0.4845, 0.25, 0.58], ["O", "8d", 0.1978, 0.0233, 0.6529]]}}, "values": {"volume_Å3_per_atom": 19.75, "density_g_per_cm3": 2.33, "formation_energy_eV_per_atom": -1.957, "band_gap_eV": 2.95, "least_direct_gap_eV": 2.97, "magnetic_order": "none"}, "measured": ["The calculation began from the structure of COD 9007570 (McGinnety, Acta Crystallographica B, 1972, doi:10.1107/S0567740872007022)."], "notes_on_the_results": {"notes": ["Relaxed K₂CrO₄: space group Pnma, 28 atoms in the primitive cell, 19.75 Å³ per atom, 2.33 g/cm³", "Neighbours: K1 has 9 O at 2.83 to 3.51 Å. K2 has 8 O at 2.75 to 3.30 Å [2 more O at 3.81 Å]. Cr has 4 O (1 at 1.65 and 3 at 1.67 Å) [CrO₄ tetrahedron]. O1 has 1 Cr at 1.67 Å and 5 K at 2.98 to 3.30 Å. O2 has 1 Cr at 1.65 Å and 4 K (1 at 2.75, 1 at 2.83 and 2 at 3.51 Å). O3 has 1 Cr at 1.67 Å and 4 K at 2.84 to 3.30 Å. The shortest K–Cr distance is 3.62 Å.", "DFT ends in this structure from a learned potential's guess, which lay near the starting structure.", "Formation energy: −1.957 eV per atom, from bcc K (space group Im-3m), antiferromagnetic bcc Cr (space group Im-3m) and O₂ molecules.", "Magnetism: no moments survive from a start with parallel spins.", "Band gap (RPBE): 2.95 eV, indirect, from Γ to a point near k = (0, 0.25, 0). At their nearest, the two edges' k-points lie 0.25 Å⁻¹ apart. The least direct gap is 2.97 eV, at Γ. Here k is in the reciprocal axes of the conventional cell."]}, "run_times": {"this_calculation": ["The learned potential PET-OMat, first guess at the structure, which DFT may not use (28 atoms): 11 s on 4 vCPUs (AMD EPYC).", "RPBE single point, 2 runs (28 atoms): 13 s (72 k-points) and 33 s (24 k-points, spin-polarised) on 4 vCPUs (Intel Xeon).", "RPBE relaxation (28 atoms, 24 k-points, 20 steps): 3.3 min on 4 vCPUs (Intel Xeon).", "RPBE single point with band energies (28 atoms, 24 k-points, bands at 43 k-points): 24 s on 16 vCPUs (Intel Xeon).", "RPBE single point with band energies (28 atoms, 24 k-points, bands at 11 k-points): 21 s on 4 vCPUs (Intel Xeon).", "Together these used 25 vCPU-minutes."]}}